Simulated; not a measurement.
{"formula": "TbB4", "space_group": "P4/mbm", "property": "the elastic constants, and the bulk, shear and Young's moduli", "method": {"name": "small strains, starting from the crystal as relaxed in PBE", "program": "our DFT code", "run_in": "PBE", "as_run": ["Our DFT code strained the relaxed crystal, in PBE."], "in_general": "The cell is strained slightly along each independent direction, its atoms are relaxed, and the elastic constants are read from the stresses, in the ground state's own method and magnetic order. The moduli are Hill's means for a dense polycrystal at 0 K. They say how a perfect crystal gives at first, and nothing of when it yields or breaks. Our DFT code, VASP or ABINIT gives the forces and stresses, and our own scripts fit the constants to them. Outside our DFT code they also relax the atoms, and they correct VASP's stress for its cutoff.", "caveats": ["Our PAW files hold the 4f electrons of Tb in the core, as those of a trivalent ion, so its 4f moments and levels are left out unless a method treats that shell by name."]}, "notes": ["Our DFT code strained the relaxed crystal, in PBE."], "values": {"bulk_modulus_in_GPa": 180, "shear_modulus_in_GPa": 145, "Young's_modulus_in_GPa": 342}, "structure": {"cell": {"a": 7.117, "c": 4.032}, "sites": [["Tb", "4g", 0.1824, 0.6824, 0], ["B", "4e", 0, 0, 0.2033], ["B", "4h", 0.4128, 0.9128, 0.5], ["B", "8j", 0.0387, 0.1759, 0.5]], "relaxed_in": "PBE", "starting_structure": "a measured one from the Crystallography Open Database"}, "notes_on_the_results": {"notes": ["Elastic constants in GPa (atoms relaxed under strains of about 2%, x along a and y in the plane of a and b): C₁₁ = 445, C₁₂ = 78.8, C₁₃ = 36.1, C₃₃ = 434, C₄₄ = 112, C₆₆ = 132.", "A polycrystal, by Hill's mean: bulk modulus 180 GPa, shear modulus 145 GPa, Young's modulus 342 GPa, Poisson's ratio 0.18."]}, "run_times": {"this_calculation": ["Our DFT code, PBE relaxation in a fixed cell for the elastic constants, 4 runs (20 atoms, 1,700 k-points, 6 steps): 35 s to 4.2 min each on 16 vCPUs, summing to 12 min."]}}